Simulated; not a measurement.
{"formula": "SrSnSe2", "space_group": "P4/mmm", "property": "electric field gradients and quadrupole couplings", "method": {"name": "r²SCAN+rVV10", "program": "dft", "known_error": "In our tests on 74 crystals, 83 quadrupole couplings of various elements lay typically 10% from the measured ones, and within 25% four times in five, though small ones can be far off."}, "notes": ["The gradients are for atoms at rest. Vzz is the tensor's principal value of largest size. A coupling is the size of eQVzz/h, for the isotope's tabulated quadrupole moment Q (Stone, IAEA, INDC(NDS)-0833, 2021). A site's number counts its element's sites in the structure's order.", "Spin–orbit coupling is left out, which can move the gradients at and beside Sn. In our tests it moved some heavy elements' by next to nothing, and Bi's in Bi₂Se₃ by over half.", "The remaining notes are on the crystal's structure and ground state.", "With spin–orbit coupling a gap in r²SCAN+rVV10 is usually too narrow, so it needn't be nearer the real one than the gap without."], "caution": "The crystal's structure or ground state is in some doubt; see the notes after the results.", "values": {"sites": {"Sr": {"Vzz_1e21_V_per_m2": 0.35, "asymmetry": 0.0, "Vzz_axis": "along c (towards a neighbouring Se)", "isotope": "87Sr", "quadrupole_coupling_size_MHz": 2.54, "highest_NQR_line_MHz": 0.424}, "Sn": {"Vzz_1e21_V_per_m2": -0.14, "asymmetry": 0.0}, "Se1": {"Vzz_1e21_V_per_m2": -19.6, "asymmetry": 0.0}, "Se2": {"Vzz_1e21_V_per_m2": 19.3, "asymmetry": 0.0}}}, "structure": {"cell": {"a": 4.33, "c": 6.123}, "sites": [["Sr", "1a", 0, 0, 0], ["Sn", "1d", 0.5, 0.5, 0.5], ["Se", "1b", 0, 0, 0.5], ["Se", "1c", 0.5, 0.5, 0]], "relaxed_in": "r²SCAN+rVV10", "starting_structure": "a calculated one, made by putting other elements into a structure from the Materials Project or the Crystallography Open Database and relaxing it with the learned potential PET-OMat"}, "ground_state": {"method": "r²SCAN+rVV10", "program": "dft", "energy_above_hull_meV_per_atom": 29, "magnetic_order": "none"}, "notes_on_the_results": {"notes": ["The remaining notes are on the crystal's structure and ground state.", "Another structure of this formula, one from Alexandria in space group Cm, lies 11 meV per atom below the crystal.", "In r²SCAN+rVV10, a gap as narrow as this crystal's is often half the real one, or less."]}, "run_times": {"this_property": ["r²SCAN+rVV10 single point with electric field gradients (4 atoms, 360 k-points): 6 s on 4 vCPUs (AMD EPYC)."]}}